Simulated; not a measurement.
{"formula": "Bi5Ga3Cl12", "space_group": "R-3c", "property": "lattice thermal conductivity", "of": {"temperature_K": 300}, "method": {"name": "the phonons' Boltzmann equation with three-phonon, four-phonon and isotope scattering, and wave-like tunnelling between branches, on forces from r²SCAN+rVV10", "program": "The DFT code, phono3py 4.13 and FourPhonon 1.3, with our own scripts for the force constants", "known_error": "In our tests near 300 K, some in PBEsol, crystals that were too anharmonic for this method or had imaginary modes came out at 0.3 to 4 times the measured value."}, "notes": ["An element's sites are numbered in the order in which the structure lists them.", "Wavevectors q are in the reciprocal axes of the conventional cell.", "The vibrations are calculated without spin–orbit coupling, which can shift them with such heavy atoms.", "The remaining notes are on the crystal's structure and ground state.", "A measured crystal that otherwise matches it is reported with a distortion to a lower symmetry, which the calculated one lacks.", "Without spin–orbit coupling, the gap in r²SCAN+rVV10 of a compound of Pb, Bi or Po can be far wider than the real one, as it is in PbTe and Bi₂Te₃.", "With spin–orbit coupling a gap in r²SCAN+rVV10 is usually too narrow, so it needn't be nearer the real one than the gap without."], "caution": "Some of these results are doubtful; see the notes after them.", "values": {"conductivity_W_per_m_K": null}, "structure": {"cell": {"a": 11.753, "c": 29.934}, "sites": [["Bi", "12c", 0, 0, 0.1714], ["Bi", "18e", 0.1606, 0, 0.25], ["Ga", "18e", 0.5256, 0, 0.25], ["Cl", "36f", 0.0046, 0.4226, 0.1902], ["Cl", "36f", 0.0558, 0.2169, 0.4095]], "relaxed_in": "r²SCAN+rVV10", "starting_structure": "a calculated one from the Materials Project"}, "ground_state": {"method": "r²SCAN+rVV10", "program": "dft", "energy_above_hull_meV_per_atom": 0, "magnetic_order": "none"}, "notes_on_the_results": {"notes": ["The conductivity isn't settled, since at 300 K the calculated widths of its phonons are on average 12.2% of their frequencies, and we trust this perturbation theory only up to 8%. Without four-phonon scattering, whose calculated rates are unsure once they are so high, the mean width would be 7.0%. The fitted force constants give no imaginary phonon.", "The solution itself came to 0.20 W/(m K), as a mean over directions. That and the figures below may be far off, and count as no values. In our tests, crystals that were too anharmonic mostly came out at 0.4 to 0.9 times their measured conductivities, but CuI at 4 times. The force constants were fitted to the forces in 36 randomly displaced supercells, with Born charges found by perturbation theory with r²SCAN.", "By direction, the solution came to 0.19 W/(m K) in the plane of a and b, and 0.22 along c.", "The heat capacity is 1.31 MJ/(m³ K). In displacements as large as classical thermal motion's, the cubic forces are 20% of the harmonic ones. The strongest bonds set that figure, which says little of a loosely held atom. Over all the modes, most of which carry little heat, the phonons' widths are on average 12.2% of their frequencies, and would be 7.0% without four-phonon scattering. Four-phonon collisions make 33% of the scattering of those that carry the heat.", "Half of the heat is carried by phonons below 20 cm⁻¹, and nine tenths below 82, in a spectrum that reaches 391 and whose widest gap runs from 170 to 337. Half is carried by free paths of over 1.4 nm, in modes that hold 0.97% of the heat capacity. Half is carried by phonons that are faster than 0.77 km/s, and half by those that live longer than 2.1 ps. These medians follow whichever modes still carry the heat, so more scattering can raise them.", "By frequency, in steps of 20 cm⁻¹ from zero, the shares of the heat are 48, 24, 11, 7, 3, 1 and 2%, with 4% above 140. By branch, counted from the lowest at each wavevector, the first 6 carry 12, 15, 6, 3, 7 and 4%, and the other 114 together 54%.", "These are the 8 modes with the largest shares of the heat on this mesh of 225 wavevectors, each with its number of equivalent wavevectors, its frequency, speed and lifetime, and their joint share: branch 1 at q = (0, 1/5, 1/3), ×6, 9 cm⁻¹, 1.3 km/s, 10 ps, 6.3%; branch 2 at q = (1/5, 0, 0), ×6, 9 cm⁻¹, 1.2 km/s, 7.4 ps, 5.5%; branch 3 at q = (0, 0, 1/3), ×2, 9 cm⁻¹, 2.4 km/s, 10 ps, 4.9%; branch 2 at q = (1/5, 0, 1/3), ×6, 9 cm⁻¹, 1.3 km/s, 6.0 ps, 3.8%; branch 7 at q = (1/5, 0, 0), ×6, 17 cm⁻¹, 1.7 km/s, 2.6 ps, 3.3%; branch 7 at q = (0, 1/5, 1/3), ×6, 21 cm⁻¹, 1.9 km/s, 2.5 ps, 3.2%; branch 2 at q = (0, 1/5, 1/3), ×6, 10 cm⁻¹, 1.2 km/s, 4.8 ps, 2.6%; branch 5 at q = (0, 0, 2/3), ×2, 18 cm⁻¹, 2.1 km/s, 7.1 ps, 2.5%. The modes nearest Γ also stand for the longer waves that the mesh misses, so their shares, and those of the lowest frequencies, depend on the mesh. The four-phonon rates are sampled at random, so the lifetime and share of a mode that is scattered mostly that way can be far off.", "It would be 14% higher without four-phonon scattering, the same with one isotope of each element, and the same by relaxation times, which treat every collision as resisting the flow. Tunnelling between modes gives 79% of it, or 0.16 W/(m K), which is left out of the shares of the heat above. Our own correction for the longest sound waves, which phono3py's mesh samples poorly, gives 3% of the conductivity. In grains of 100 nm, whose walls scatter every phonon, it is 0.20 W/(m K), or 100% as much. That includes 0.16 W/(m K) of tunnelling, which was calculated again with the walls' scattering added to the modes' widths. Of the heat in those grains, tunnelling aside, half is carried below 21 cm⁻¹ and nine tenths below 84, and the lowest three branches carry 31%. With tunnelling, the conductivity within such a grain is 0.19 W/(m K) along a, 0.19 along b and 0.21 along c. Tunnelling isn't calculated again for the mean values without four-phonon scattering and with one isotope of each element, but is held at 0.16 W/(m K).", "By the fitted force constants, the lowest optical mode at Γ is 15 cm⁻¹, with 92% of its kinetic energy on Bi (64% on Bi1 and 29% on Bi2); and the lowest mode of the waves that double the cell, at q = (0, 1/2, 1), is 12 cm⁻¹, with 93% of its kinetic energy on Bi (64% on Bi1 and 29% on Bi2). Under 40 cm⁻¹ the fit can be off by tens of cm⁻¹, and can hide a weak instability. A mode can be low because its atoms are heavy, so these shares needn't show which atom is held most loosely.", "At 300 K its phonons are strongly damped. Heat then also shifts their frequencies, which is left out, and can change the value by a third or more.", "A separate calculation of its harmonic spectrum, by frozen waves, found no imaginary mode at its own wavevectors.", "The remaining notes are on the crystal's structure and ground state.", "The ground state's band edges weren't searched for again with spin–orbit coupling, so its gap with that may be too wide."]}, "run_times": {"this_property": ["Drawing of randomly displaced supercells: 3 s on 4 vCPUs (AMD EPYC).", "r²SCAN+rVV10 single point, 40 runs: from 11 s (120 atoms, 1 k-point) to 87 s (200 atoms, 1 k-point) on 16 vCPUs, summing to 27 min.", "r²SCAN DFPT permittivity and Born charges with their ground state (40 atoms, 16 k-points, further k-points of its own for the field's response): 58 s on 16 vCPUs (Intel Xeon).", "phono3py and FourPhonon, phonon Boltzmann transport with three-phonon scattering and randomly sampled four-phonon processes, after a fit of force constants to given forces (40 atoms, 225 three-phonon q-points): 12 min on 16 vCPUs (AMD EPYC).", "Together these used 11 vCPU-hours."]}}